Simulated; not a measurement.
{"formula": "Li4ZnF7", "space_group": "Cm", "property": "magnetic ground state among collinear orders", "method": {"name": "r²SCAN", "program": "dft", "known_error": "On oxides and halides that come out as metals without a U in our tests, it told rightly whether a magnet has a net moment or is an antiferromagnet in 25 of 44, and gave moments to 32 of 38 that have no magnetic order. Its competing phases and elements may have used any of our builds. Put on one zero, their energies agreed within 0.13 meV per atom in nine of ten, but about one magnetic run in fifty ended in another state."}, "notes": ["The moments are spins alone, and a site's is that within a sphere whose radius is about 0.4 of its atom's shortest bond.", "A label such as F1 counts that element's sites, in the structure's order.", "Without a U, r²SCAN can turn an insulating oxide or halide with moments into a metal.", "r²SCAN can give a metal moments that are too large, or that the real one lacks, and can choose the wrong order."], "caution": "Some of these results are doubtful; see the notes after them.", "values": {"magnetic_order": "ferromagnetic", "kind_of_order_is_decided_in_this_method": true, "net_moment_μB_per_formula_unit": 1.0, "magnetisation_T": 0.098, "site_moments_μB": {"Zn": 0.23, "F1": 0.16, "F2": 0.12, "F3": 0.09, "F4": 0.07, "F5": 0.08, "F6": 0.19, "F7": 0.06}, "spin_polarisation_at_fermi_level_percent": -98, "whole_band_gap_of_the_insulating_spin_eV": 7.28, "list_of_orders": [{"order": "parallel spins", "energy_meV_per_magnetic_atom": 0}, {"order": "spins opposed in none of the Zn–Zn pairs at 2.90 Å, none at 4.95 Å and all at 8.88 Å", "energy_meV_per_magnetic_atom": 6.7}, {"order": "spins opposed in half of the Zn–Zn pairs at 2.90 Å, 1/4 at 4.95 Å and 1/4 at 8.88 Å", "energy_meV_per_magnetic_atom": 7.5}, {"order": "spins opposed in none of the Zn–Zn pairs at 2.90 Å, all at 4.95 Å and none at 8.88 Å", "energy_meV_per_magnetic_atom": 7.7}, {"order": "spins opposed in all of the Zn–Zn pairs at 2.90 Å, half at 4.95 Å and half at 8.88 Å", "energy_meV_per_magnetic_atom": 13.8}]}, "structure": {"cell": {"a": 9.474, "b": 2.901, "c": 9.341, "beta": 111.81}, "sites": [["Li", "2a", 0, 0, 0], ["Li", "2a", 0.1064, 0, 0.3702], ["Li", "2a", 0.315, 0, 0.118], ["Li", "2a", 0.6942, 0, 0.8411], ["Zn", "2a", 0.8993, 0, 0.5434], ["F", "2a", 0.0522, 0, 0.7382], ["F", "2a", 0.2856, 0, 0.5934], ["F", "2a", 0.3393, 0, 0.9158], ["F", "2a", 0.505, 0, 0.4708], ["F", "2a", 0.6488, 0, 0.0267], ["F", "2a", 0.7386, 0, 0.3495], ["F", "2a", 0.9552, 0, 0.183]], "relaxed_in": "r²SCAN", "starting_structure": "a calculated one from the Alexandria database"}, "ground_state": {"method": "r²SCAN", "program": "dft", "energy_above_hull_meV_per_atom": 77}, "notes_on_the_results": {"notes": ["By their coarse meshes of k-points, the list's energies can be several meV off.", "The polarisation is averaged over about 0.1 eV, and is negative since it favours the minority spin.", "This is the lowest state found from eight collinear starts. The list's distances and energies, per Zn, are from rougher runs with fewer k-points, on the structure relaxed from parallel spins. With the full k-points, and relaxed only where that promised a gain, the best other state lies 6.6 meV per Zn higher. The list leaves out further states, from +8.8 up.", "The ground state's Fermi level lies about 0.2 eV below a gap of about 6.9 eV, with 1 hole between them for every 12 atoms. It is a half-metal, with its gap in the majority spin."]}}